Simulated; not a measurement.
{"formula": "Ag2SiF8", "space_group": "C2/m", "property": "orbital make-up of the electronic states", "method": {"name": "r²SCAN, with Löwdin's projections of the states", "program": "our DFT code", "known_error": "In our tests on 61 crystals, our DFT code and VASP agreed within 0.05 eV on a centre and 1 point on a share nine times in ten, but another choice of orbitals often changes a share by 10 to 60% of itself, and typically moves a centre by 0.1 eV, or by 0.3 for an early metal's d and 0.7 for a metal's p."}, "notes": ["Our DFT code projects the states on free atoms' orbitals, made orthogonal by Löwdin's method, and our own script averages over energy, so counts and shares are approximate.", "A shell's centre is the mean energy of the middle 80% of its filled states, over all its element's atoms, and its marks are the means around their 10% and 90% points. Its count includes its share of the bonds, so a formally empty shell has one too.", "What a shell has below the lowest energy that is counted, as in the 2s bands of N, O and F, is left out, so its count can be short.", "Energies are from the valence-band top, and states are counted down to −12 eV. A shell may have gaps between its marks, so its centre is a mean and needn't be a level. Weight in a distant band can pull a mark far out, and the centre too.", "The shares of the highest filled and the lowest empty state are means over any states that are degenerate with them. Those within 0.3 eV can differ, since a flatter band nearby can outweigh that state.", "The rest of the states lies in shells that aren't named, such as most elements' outer s, or in no orbital, as between the atoms. Most metals' empty p shells aren't projected on, so their neighbours' counts and shares take in part of that weight.", "The remaining notes are on the crystal's structure and ground state.", "r²SCAN can choose the wrong magnetic order, or give one to a crystal that really has none."], "caution": "The crystal's structure or ground state is in some doubt; see the notes after the results.", "values": {"filled_shells": {"Ag 4d": {"electrons_per_atom": 9.3, "centre_eV": -2.17, "lower_mark_eV": -4.7, "upper_mark_eV": -0.6}, "Si 3p": {"electrons_per_atom": 0.6, "centre_eV": -5.4, "lower_mark_eV": -6.3, "upper_mark_eV": -3.0}, "F 2p": {"electrons_per_atom": 5.6, "centre_eV": -3.2, "lower_mark_eV": -5.7, "upper_mark_eV": -1.2}}, "shares_within_0.3_eV_of_the_valence_band_top_percent": {"Ag 4d": 56, "F 2p": 42, "the rest": 2}, "shares_within_0.3_eV_of_the_conduction_band_bottom_percent": {"Ag 4d": 60, "F 2p": 36, "the rest": 4}, "shares_of_the_highest_filled_state_percent": {"Ag 4d": 55, "F 2p": 43, "the rest": 1}, "shares_of_the_lowest_empty_state_percent": {"Ag 4d": 63, "F 2p": 32, "the rest": 5}}, "structure": {"cell": {"a": 8.757, "b": 6.974, "c": 4.58, "beta": 92.4}, "sites": [["Ag", "4i", 0.3584, 0, 0.7468], ["Si", "2a", 0, 0, 0], ["F", "4i", 0.1208, 0, 0.7121], ["F", "4i", 0.4088, 0, 0.2575], ["F", "8j", 0.1095, 0.1689, 0.1657]], "relaxed_in": "r²SCAN", "starting_structure": "a calculated one from the Alexandria database"}, "ground_state": {"method": "r²SCAN", "program": "our DFT code", "energy_above_hull_meV_per_atom": 42, "magnetic_order": "antiferromagnetic"}, "notes_on_the_results": {"notes": ["The remaining notes are on the crystal's structure and ground state.", "Without a U, the gap in r²SCAN of a compound with moments on an open d shell can be several times too narrow."]}, "run_times": {"this_property": ["Our DFT code, r²SCAN single point with density of states (22 atoms, 6×6×6 k-mesh, 10×10×10 k-mesh for the density of states, spin-polarised): 73 s on 16 vCPUs (AMD EPYC)."]}}